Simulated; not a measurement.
{"formula": "CsGaSe3", "space_group": "P2_1/c", "property": "point defect", "of": {"defect": "P on Se's site", "site": ["Se", "4e", 0.0508, 0.6757, 0.8632]}, "method": {"name": "r²SCAN+rVV10 supercell at one k-point, searched from several starting structures in PBEsol, corrected for its size, and set against HSE06's band edges", "program": "VASP 6.6.1, with our DFT code for the band edges and the permittivity, and pydefect 0.10.1 for the correction", "known_error": "Twenty-four acceptors' levels were 0.26 eV from measured ones on average, and mostly too deep; formation energies were 0.5 eV off for Schottky and Frenkel pairs, nearly all in halides, and a like calculation of neutral oxygen vacancies was 0.8 eV off."}, "notes": ["The remaining notes are on the crystal's structure and ground state.", "The gap in r²SCAN+rVV10 is typically 20 to 30% too narrow, by our tests."], "caution": "Some of these results are doubtful; see the notes after them.", "structure": {"cell": {"a": 7.633, "b": 12.934, "c": 6.677, "beta": 105.87}, "sites": [["Cs", "4e", 0.2432, 0.0803, 0.2081], ["Ga", "4e", 0.321, 0.7268, 0.3588], ["Se", "4e", 0.0508, 0.6757, 0.8632], ["Se", "4e", 0.2112, 0.5747, 0.153], ["Se", "4e", 0.5025, 0.6702, 0.6908]], "relaxed_in": "r²SCAN+rVV10", "starting_structure": "a measured one from the Crystallography Open Database"}, "values": {"host_band_gap_eV": 2.73, "stable_charges": [1, 0, -1], "transition_levels": [{"charges": "+1/0", "above_valence_band_eV": 0.74, "below_conduction_band_eV": 1.99}, {"charges": "0/-1", "above_valence_band_eV": 0.84, "below_conduction_band_eV": 1.89}], "formation_energy_with_fermi_level_at_valence_band_top_eV": {"+1": 1.08, "0": 1.82, "-1": 2.66}, "formation_energy_with_fermi_level_in_mid_gap_eV": 1.3, "growth_for_these_energies": {"favours_the_defect": "most", "chemical_potentials_from_elements_at_0_K_eV": {"P": -0.55, "Se": 0.0}, "in_equilibrium_with": ["elemental Se", "solid CsGaSe₂ from Alexandria", "solid CsGa₃Se₅ (structure by analogy)", "solid CsPSe₆ from the Materials Project"]}, "unpaired_electrons": {"+1": 0, "0": 1, "-1": 0}, "capture_of_a_carrier": {"charge_before": 0, "captures": "electron", "zero_phonon_line_eV": 1.89, "relaxation_energy_eV": 1.18, "mean_phonon_energy_meV": 14, "huang_rhys_factor": 82.3, "classical_barrier_to_nonradiative_capture_eV": 0.11, "emission_peak_if_radiative_eV": 0.71, "emission_width_at_300_K_eV": 0.59}}, "ground_state": {"method": "r²SCAN+rVV10", "program": "our DFT code", "energy_above_hull_meV_per_atom": 5, "magnetic_order": "none"}, "notes_on_the_results": {"notes": ["Charges from +1 to −1 were calculated, in a supercell of 60 atoms whose images lie 11.4 Å apart. There, at one mean-value k-point, away from Γ, VASP relaxed eleven defect structures with PBEsol, and then, with r²SCAN+rVV10, the best at each charge that the defect held. A relaxation stops, often at its first step in the second functional, once it is predicted to gain under 4 meV more in the first or 8 meV in the second, and that gain is counted. One that runs out of steps may have up to 50 meV left. The size correction (after Kumagai and Oba) uses a static permittivity of 6.8 to 10.6 by axis. Of three sites it is on the one that is lowest at a charge of −1, by 0.72 and 1.20 eV in PBEsol. Its other charges were started only there, and on another site its levels may differ.", "Aligned by the mean electrostatic potential, HSE06's valence-band top lies 0.34 eV below r²SCAN+rVV10's, and its conduction-band bottom 0.34 eV above r²SCAN+rVV10's, whose gap is 2.05 eV with the supercell's settings. Unless it is said below, a deep level stays put while those edges move, so its depth changes by that edge's shift.", "At a charge of −1, it has 2 Se at 2.29 to 2.36 Å and 1 Ga at 2.37 Å, where Se had 1 Se at 2.38 Å and 1 Ga at 2.42 Å, and lies 0.6 Å off the site, and one Se atom has moved 0.9 Å towards the defect's site. At a charge of 0, with one unpaired electron and 64% of the atoms' spin on one P, it has 1 Se at 2.24 Å and 1 Ga at 2.34 Å, where Se had 1 Se at 2.38 Å and 1 Ga at 2.42 Å. At a charge of +1, it has 2 Se at 2.25 to 2.46 Å and 1 Ga at 2.30 Å, where Se had 1 Se at 2.38 Å and 1 Ga at 2.42 Å, and lies 0.9 Å off the site.", "These energies put the crystal 5 meV per atom above its competing phases of other formulas, which is within the functional's error, so it is taken as level with them, which narrows the chemical potentials' range or fixes them.", "At a charge of 0 the defect can capture an electron from the conduction-band bottom, which frees 1.89 eV. The atoms then move, by 12.5 amu^½ Å in mass-weighted distance, and give 1.18 eV to phonons, so the emission peaks at 0.71 eV. Of that relaxation, 0.23 eV is the correction for the cell's size, mostly for the ions' polarisation beyond it. The motion and its forces are only those within the cell. By the forces that set off that motion, the phonons' mean energy is 14 meV, and so the Huang–Rhys factor is 82. That makes the band 0.31 eV wide at half its height in the cold, and 0.59 eV at 300 K. The two states' parabolas cross 0.11 eV up, which is the classical barrier to capture without light. Any error in HSE06's gap passes into these energies. Stiff modes rule the phonons' mean energy, so the Huang–Rhys factor is a lower bound. The electron is taken from its band's edge, though by this method it first traps itself in this crystal, by 0.93 eV, which would lower the zero-phonon line by as much. In our tests in GaN, this method's emission peaks were 0.15 to 0.9 eV too low.", "With the Fermi level less than 0.07 eV below the conduction-band bottom its energy is below zero, so it would form until it had pushed the Fermi level back.", "The charge 0 is stable by only 0.05 eV, which is within this method's error, so it may not be stable at all. Only the nearest neighbours are listed, so longer bonds may be left out. HSE06 often makes so wide a gap too narrow, by a few tenths of an eV or, in the widest, by over 2 eV, so levels may lie further from one edge or both than is given, and one just inside the true gap may be missed. The edges' error also passes into the formation energies of charged states, and of those with a shallow or localised carrier."]}, "run_times": {"this_property": ["Our DFT code, r²SCAN single point (20 atoms, 20 k-points): 20 s on 4 vCPUs (AMD EPYC).", "Our DFT code, r²SCAN single point (20 atoms, 60 k-points): 9 s on 16 vCPUs (AMD EPYC).", "Our DFT code, r²SCAN single point with band energies, 4 runs (20 atoms): from 15 s (20 k-points, bands at 27 k-points) to 37 s (40 k-points, bands at 4 k-points) on 16 vCPUs, summing to 91 s.", "Our DFT code, HSE06 single point with band energies (20 atoms, 18 k-points, bands at 3 k-points): 3.3 min on 32 vCPUs (Intel Xeon).", "Our DFT code, r²SCAN DFPT Γ-point phonons, permittivity and Born charges with their ground state (20 atoms, 32 k-points, further k-points of its own for the field's response): 3.2 min on 16 vCPUs (Intel Xeon).", "pydefect, finite-size charge corrections, 12 runs: 2 to 3 s each on 4 vCPUs, summing to 29 s.", "Its runs, timed or not, include those on the perfect crystal, and any on an element, but not those behind its hull of competing phases."]}}